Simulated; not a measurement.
{"formula": "Y4RhBi", "space_group": "P2_1/m", "property": "relaxed structure and formation energy", "method": {"name": "r²SCAN", "program": "our DFT code", "known_error": "On alloys and other crystals with few anions or none in our tests, it missed measured formation enthalpies by 0.05 eV per atom and volumes by 1.5% on average. Its competing phases and elements may have used any of our builds. Put on one zero, their energies agreed within 0.13 meV per atom in nine of ten, but about one magnetic run in fifty ended in another state."}, "notes": ["A learned potential took the relaxation's first steps, and DFT finished it. No distortion of lower symmetry was looked for, except any that an order of spins or orbitals brings, so the crystal may be unstable against one.", "The values with spin–orbit coupling rest on a further run, with no atom moved and the spins started along c. All the others leave it out. In our tests on six compounds, our DFT code and VASP differed by 0.01 eV per atom on average in the coupling's effect on the formation energy.", "The hull is built from a list of measured and predicted phases of these elements, in the same method. Most of those were relaxed by a learned potential and then loosely by DFT, which in a few left the potential's cell as it was.", "In our tests the cohesive energies of 22 transition metals missed by 0.4 eV per atom on average, and a compound carries its elements' errors in proportion.", "Without spin–orbit coupling, which lowers free atoms of Tl, Pb, Bi and Po, the cohesive energy is too high.", "The states at the Fermi level are averaged over about 0.1 eV.", "A label such as Y1 counts that element's sites, in the structure's order.", "The formation energy is relative to hcp Y (ferromagnetic in r²SCAN, unlike the real metal; the moments lower that metal by about 40 meV per Y atom), fcc Rh and rhombohedral Bi.", "Our list of phases has no other structure of this formula, so none was compared."], "caution": "Some of these results are doubtful; see the notes after them.", "values": {"formation_energy_eV_per_atom": -0.678, "energy_above_hull_meV_per_atom": 63, "cohesive_energy_eV_per_atom": 4.71, "band_gap_eV": 0.0, "states_at_fermi_level_per_eV_per_atom": 0.72, "unenhanced_sommerfeld_coefficient_mJ_per_K2_per_mol_of_atoms": 1.7, "density_g_per_cm3": 6.54, "volume_Å3_per_atom": 28.24, "magnetic_order": "ferromagnetic", "kind_of_order_is_decided_in_this_method": true, "net_moment_μB_per_formula_unit": 0.33, "formation_energy_with_spin_orbit_eV_per_atom": -0.665, "band_gap_with_spin_orbit_eV": 0.0, "states_at_fermi_level_with_spin_orbit_per_eV_per_atom": 0.73, "dimensions_of_bonding": 3, "is_polar": false, "nearest_neighbours_Å": {"Y–Rh": 2.66, "Y–Bi": 3.18}, "neighbours": {"Y1": "1 Rh at 2.66 Å, 1 Bi at 3.18 Å and 4 Y (2 at 3.49 and 2 at 3.56 Å) [2 more Rh at 3.49 Å]", "Y2": "1 Rh at 2.77 Å and 4 Bi (1 at 3.26, 2 at 3.53 and 1 at 3.57 Å)", "Y3": "2 Rh at 2.80 and 2.93 Å (105° apart), 2 Bi at 3.26 and 3.36 Å and 5 Y at 3.32 to 3.56 Å", "Rh": "6 Y at 2.66 to 2.93 Å [trigonal prism]", "Bi": "9 Y at 3.18 to 3.57 Å"}, "lowest_mixture_of_other_formulas": [{"formula": "Y5RhBi2", "space_group": "Pnma", "share_of_atoms": 0.667, "formation_energy_eV_per_atom": -0.851, "structure_is_by_analogy": true}, {"formula": "Y3Rh", "space_group": "Pnma", "share_of_atoms": 0.333, "formation_energy_eV_per_atom": -0.52, "structure_is_from": "the Materials Project"}], "energy_above_that_mixture_meV_per_atom": 63}, "structure": {"cell": {"a": 6.225, "b": 6.671, "c": 8.667, "beta": 109.69}, "sites": [["Y", "2e", 0.0631, 0.25, 0.411], ["Y", "2e", 0.0998, 0.25, 0.8747], ["Y", "4f", 0.4906, 0.501, 0.296], ["Rh", "2e", 0.7631, 0.25, 0.5691], ["Bi", "2e", 0.7084, 0.25, 0.0471]], "relaxed_in": "r²SCAN", "before_relaxation": {"source": "a calculated one from the Alexandria database", "space_group": "P2_1/m", "cell": {"a": 6.198, "b": 6.638, "c": 8.778, "beta": 110.02}, "sites": [["Y", "2e", 0.0671, 0.25, 0.4079], ["Y", "2e", 0.0991, 0.25, 0.8768], ["Y", "4f", 0.4912, 0.5001, 0.2946], ["Rh", "2e", 0.7622, 0.25, 0.5684], ["Bi", "2e", 0.7064, 0.25, 0.0471]]}}, "notes_on_the_results": {"notes": ["DFT often gives a metal weak moments that the real one lacks, so this one's may not be real."]}, "run_times": {"relaxation_and_ground_state": ["The learned potential PET-MAD, first guess at the structure, which DFT may not use (12 atoms): 15 s on 4 vCPUs (AMD EPYC).", "Our DFT code, r²SCAN single point, 2 runs (12 atoms): 13 s (96 k-points, light settings) and 42 s (30 k-points, spin-polarised) on 4 vCPUs (AMD EPYC).", "Our DFT code, r²SCAN single point, 11 runs: from 10 s (12 atoms, 270 k-points) to 54 s (12 atoms, 270 k-points, spin-polarised) on 16 vCPUs, summing to 5.1 min.", "Our DFT code, r²SCAN relaxation, 2 runs (12 atoms, 120 k-points): 15 s (5 steps) and 71 s (spin-polarised, 8 steps) on 16 vCPUs (AMD EPYC).", "Our DFT code, r²SCAN single point with band energies (12 atoms, 270 k-points, bands at 216 k-points, spin-polarised): 69 s on 16 vCPUs (AMD EPYC).", "Our DFT code, r²SCAN single point with density of states (12 atoms, 60 k-points, 480-point k-mesh for the density of states, spin-polarised): 82 s on 16 vCPUs (Intel Xeon).", "Our DFT code, r²SCAN+SOC single point with density of states (12 atoms, 60 k-points, 480-point k-mesh for the density of states): 1.8 min on 16 vCPUs (AMD EPYC).", "Together these used 3.0 vCPU-hours."]}}